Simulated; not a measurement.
{"formula": "RbPbInCl4", "space_group": "I4mm", "property": "refractive index and optical absorption", "method": {"name": "r²SCAN+rVV10 by independent particles, moved to HSE06's gap, without excitons, local fields, phonons or spin–orbit coupling", "program": "dft", "known_error": "In our tests on 54 crystals with direct gaps over 1.2 eV, it missed the refractive index measured below the gap by 3% on average, while Abbe numbers were about a quarter too high, and absorption near the edge was often only half the measured."}, "notes": ["If p, d or f levels of Pb form a band edge, spin–orbit coupling mixes them, which can shrink the spread between polarisations.", "The onsets share the error of HSE06's gap. In our tests on ten halides of Tl or Pb, HSE06 without spin–orbit coupling missed the measured gap by 0.3 eV on average, either way.", "If this is a halide perovskite, its gap with the coupling is far too narrow: in our tests by 0.5 eV with germanium, and in static cubic cells by 1.1 to 2.1 with tin and 1.5 with lead.", "Coordinates of k are in the reciprocal axes of the conventional cell.", "The remaining notes are on the crystal's structure and ground state.", "Without spin–orbit coupling, the gap in r²SCAN+rVV10 of a halide of Tl or Pb is typically about 10% too narrow.", "With spin–orbit coupling a gap in r²SCAN+rVV10 is usually too narrow, so it needn't be nearer the real one than the gap without."], "caution": "Some of these results are doubtful; see the notes after them.", "structure": {"cell": {"a": 5.571, "c": 16.135}, "sites": [["Rb", "2a", 0, 0, 0], ["Pb", "2a", 0, 0, 0.3644], ["In", "2a", 0, 0, 0.7174], ["Cl", "2a", 0, 0, 0.195], ["Cl", "2a", 0, 0, 0.5534], ["Cl", "4b", 0, 0.5, 0.3814]], "relaxed_in": "r²SCAN+rVV10", "starting_structure": "a calculated one from the Alexandria database"}, "values": {"refractive_index_at_long_wavelengths": 1.9, "electronic_permittivity": 3.6, "refractive_index_at_589_nm": 1.99, "refractive_index_at_589_nm_by_polarisation": {"across c": 1.98, "along c": 1.99}, "birefringence_at_long_wavelengths": 0.028, "birefringence_at_589_nm": 0.014, "abbe_number": 13, "onset_of_direct_absorption_at_1_per_μm_eV": 3.39, "onset_above_band_gap_eV": 0.01, "onset_of_direct_absorption_at_10_per_μm_eV": 4.01, "direct_absorption_at_589_nm_per_μm": 0, "efficiency_of_an_ideal_solar_cell_0.5_μm_thick_by_direct_absorption_percent": 1.7}, "ground_state": {"method": "r²SCAN+rVV10", "program": "dft", "energy_above_hull_meV_per_atom": 127, "magnetic_order": "none"}, "notes_on_the_results": {"notes": ["Every transition is moved up by 0.42 eV, which makes the least direct gap 3.39 eV, as in HSE06. That is also its band gap, to within 0.02 eV.", "The transition across r²SCAN+rVV10's least direct gap, at the zone-boundary point k = (0.5, 0.5, 0), is allowed: its Kane energy 2|p|²/m is 3.02 eV, as a mean over polarisations (4.5 across c and 0.00 along c). Another strong transition lies only 0.09 eV higher, and isn't counted.", "Some polarisation reaches 1 per μm at 3.39 eV, and at 4.03 eV all of them do, a spread of 0.64 eV. By axis, it is first reached at 3.39 eV across c and 4.03 eV along c.", "Up to 10 eV, the mean ε₂, smoothed by 0.1 eV, has peaks of 6.8 at 5.4 eV and 2.3 at 8.6 eV.", "Spin–orbit coupling, which is left out, narrows the least direct gap by 0.93 eV, and may move the onsets by as much. The Abbe number would be lower, with the edge so near to blue light. A solar cell's efficiency could be far from this one."]}, "run_times": {"this_property": ["HSE06 single point with band energies (7 atoms, 32 k-points, bands at 3 k-points): 11 s on 16 vCPUs (Intel Xeon).", "r²SCAN+rVV10 single point with independent-particle optics (7 atoms, 75 k-points, 75 bands, k·p interpolation between the k-points): 29 s on 4 vCPUs (Intel Xeon).", "r²SCAN+rVV10 single point with independent-particle optics (7 atoms, 75 k-points, 1 k-point for the optics, 18 empty bands): 27 s on 4 vCPUs (Intel Xeon).", "Together these used 6.7 vCPU-minutes."]}}